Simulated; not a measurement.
{"formula": "EuCr2B6", "space_group": "Immm", "property": "Mössbauer parameters", "of": {"nucleus": "151Eu"}, "method": {"name": "r²SCAN", "program": "dft", "known_error": "In our tests its isomer shifts missed 26 measured ones by 1.3 mm/s on average, of a range of 14."}, "notes": ["The parameters are for atoms at rest. Velocities are for the γ ray of 21.54 keV. The coupling is eQVzz, for the ground level's tabulated quadrupole moment Q of +903 mb (Stone, IAEA, INDC(NDS)-0833, 2021).", "The isomer shift is against EuF₃, from the density at the nucleus by a straight line that is fitted to the measured shifts of 26 sites. It spreads the shifts of Eu(II) about half as widely again as they are measured. For Eu(III) it has held only in oxides and a fluoride. Beside Cl and Br, r²SCAN left that ion partly divalent, and its shift 4 mm/s too low. We haven't compared this nucleus's calculated couplings with measured ones.", "Spin–orbit coupling is left out, which can move the gradients at and beside Eu. In our tests it moved some heavy elements' by next to nothing, and Bi's in Bi₂Se₃ by over half.", "The gradients are those of the magnetic state, whose order, uneven filling of the orbitals or slight distortion can give a site a gradient or an asymmetry that the structure's symmetry forbids.", "In a metal, Eu that is really trivalent or of intermediate valence can come out too nearly divalent, with a shift that is several mm/s too low.", "Where the asymmetry is near 1, the signs and Vzz's axis say little.", "The remaining notes are on the crystal's structure and ground state.", "r²SCAN puts Eu's filled 4f levels too high, which narrows the gap of a compound of divalent Eu or closes it, and its volume can be 5% too small. It also binds trivalent Eu too weakly, by about 0.6 eV for each Eu atom beyond its usual error, in our test against measurement. r²SCAN puts the magnetic metals Cr, Fe and Co too low in energy beside many of their compounds, so one that has been made can seem unstable, most of all where that element is among its competing phases.", "r²SCAN can give a metal moments that are too large, or that the real one lacks, and can choose the wrong order."], "caution": "The crystal's structure or ground state is in some doubt; see the notes after the results.", "values": {"sites": {"Eu": {"isomer_shift_mm_per_s": -5.2, "quadrupole_coupling_mm_per_s": -13.31, "Vzz_1e21_V_per_m2": -10.6, "asymmetry": 0.92, "Vzz_axis": "along c"}}}, "structure": {"cell": {"a": 3.052, "b": 6.575, "c": 8.344}, "sites": [["Eu", "2a", 0, 0, 0], ["Cr", "4j", 0.5, 0, 0.3439], ["B", "4h", 0, 0.1369, 0.5], ["B", "8l", 0, 0.2354, 0.3022]], "relaxed_in": "r²SCAN", "starting_structure": "a calculated one from the Open Quantum Materials Database"}, "ground_state": {"method": "r²SCAN", "program": "dft", "energy_above_hull_meV_per_atom": 2, "magnetic_order": "antiferromagnetic", "kind_of_order_is_decided_in_this_method": false}, "notes_on_the_results": {"notes": ["No hyperfine field is given, since in our tests at Eu and Gd its contact part was 3 to 8 times the whole measured field.", "The remaining notes are on the crystal's structure and ground state.", "The magnetic order is undecided, since the lowest states are too close to rank with confidence."]}, "run_times": {"this_property": ["r²SCAN single point with electric field gradients, 2 runs (18 atoms, spin-polarised): 27 s (540 k-points) and 39 s (1,120 k-points) on 16 vCPUs (AMD EPYC)."]}}